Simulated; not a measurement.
{"material": "amorphous Ge₄₉Se₅₁", "nominal_atomic_percent": {"Ge": 49.0, "Se": 51.0}, "how_its_cells_were_made": "A learned potential (a NEP) cooled 6 melts of about 100 atoms (starting temperature 1200 K) at 0.7 K/ps, under 0.3 GPa, and another, PET-MAD, annealed them. VASP, in r²SCAN+rVV10 without spin, then relaxed each glass's atoms and volume at 0 K. The melts were cooled under a load, which was chosen to bring six trial glasses near their measured densities. So fast a quench leaves more disorder than a real glass has, and the composition may really crystallise or unmix.", "cell": "Number 5 of 6. One cell's values scatter about the glass's.", "atoms_in_the_cell": {"Ge": 49, "Se": 51}, "structure": {"method": "A learned potential's quench, last relaxed in r²SCAN+rVV10 by our DFT code.", "cubic_cell_side_angstrom": 13.808, "positions_angstrom": {"Ge": [[12.57, 0.8, 10.13], [13.19, 13.48, 3.58], [5.3, 2.03, 8.56], [5.37, 9.14, 3.49], [10.16, 6.23, 5.31], [12.71, 10.46, 2.11], [8.2, 1.05, 6.02], [1.89, 10.87, 12.91], [8.34, 8.02, 10.42], [2.15, 10.78, 3.61], [13.54, 8.04, 8.43], [7.56, 7.72, 0.61], [6.77, 12.25, 4.31], [9.0, 13.77, 10.9], [2.68, 7.58, 9.47], [8.01, 9.36, 12.49], [3.35, 11.53, 1.48], [13.03, 10.71, 5.7], [10.93, 8.67, 8.25], [11.12, 3.79, 11.62], [5.14, 1.31, 2.31], [8.46, 12.92, 7.61], [3.24, 4.98, 2.11], [11.47, 3.55, 7.94], [11.94, 10.86, 8.99], [1.79, 4.33, 5.88], [3.72, 13.18, 10.57], [12.96, 3.88, 4.41], [5.71, 5.94, 1.67], [3.18, 9.53, 11.11], [4.08, 6.86, 5.8], [3.08, 2.83, 12.38], [2.09, 2.77, 2.32], [11.81, 11.26, 11.51], [6.26, 0.66, 0.1], [0.11, 13.79, 8.07], [11.78, 8.74, 0.41], [8.18, 1.65, 12.65], [9.73, 3.04, 6.12], [0.57, 4.38, 9.37], [7.41, 9.28, 6.65], [4.29, 6.06, 10.71], [7.17, 11.63, 11.68], [6.51, 6.47, 9.68], [9.18, 4.46, 1.12], [4.89, 3.31, 4.65], [13.58, 4.94, 0.83], [7.24, 3.88, 11.9], [10.37, 5.92, 2.79]], "Se": [[10.14, 10.46, 13.16], [5.68, 7.75, 7.84], [4.94, 11.12, 10.24], [2.99, 0.97, 1.1], [10.3, 8.58, 5.88], [3.37, 0.33, 8.49], [4.23, 4.54, 6.79], [11.76, 12.53, 7.28], [12.23, 5.51, 6.26], [1.79, 7.5, 7.19], [0.47, 9.09, 3.38], [13.3, 2.1, 6.97], [12.03, 5.63, 13.05], [13.61, 2.66, 1.52], [7.52, 10.22, 3.38], [10.7, 2.99, 3.89], [8.39, 0.1, 3.8], [10.14, 2.45, 0.1], [4.4, 7.89, 12.36], [4.35, 9.22, 1.41], [2.22, 6.05, 4.02], [3.83, 9.84, 5.16], [7.06, 0.23, 9.3], [12.03, 13.5, 12.25], [10.37, 1.49, 9.44], [9.66, 8.1, 1.98], [13.51, 9.78, 12.3], [6.39, 11.79, 6.63], [2.49, 2.18, 4.65], [4.97, 1.17, 11.75], [8.58, 5.78, 12.92], [7.15, 3.92, 2.2], [6.4, 12.12, 0.13], [10.42, 6.97, 9.84], [0.08, 12.43, 1.41], [4.68, 12.91, 3.39], [11.43, 11.62, 3.87], [0.43, 10.34, 8.87], [5.79, 1.44, 6.08], [5.06, 4.49, 12.76], [0.55, 6.81, 10.5], [1.66, 12.97, 11.67], [2.97, 3.92, 10.02], [1.13, 12.35, 5.19], [8.32, 5.04, 6.19], [6.08, 6.91, 4.04], [7.61, 4.31, 9.58], [8.53, 9.87, 8.87], [13.43, 2.81, 11.32], [12.78, 6.09, 2.84], [1.86, 5.87, 0.29]]}}, "density": {"method": "The volume that VASP's r²SCAN+rVV10 gave after the learned potential's quench.", "known_error": "It was about 4% under the measured density in 32 chalcogenide glasses and films.", "g_per_cm3": 4.79}, "thermal_conductivity": {"method": "Calculated by the harmonic theory of Allen and Feldman, in r²SCAN+rVV10 without spin, by our plane-wave PAW DFT code. That relaxed the cell's atoms again at its volume, to 0.003 eV/Å, and found its force constants by perturbation theory, at 300 eV and Γ. They were interpolated to 4×4×4 wavevectors. The long-ranged forces of the Born charges are left out in this cell, where the filled and empty levels at that k-point, which may be a defect's, lie within 0.5 eV, and the levels there are smeared by 0.05 eV. A mode's diffusivity sums its couplings to the others by the heat flux, and we gave that sum's delta function a Gaussian's standard deviation of 0.42 meV, which is four spacings of the lower half of the modes. The modes have Bose–Einstein statistics, and the structure is frozen at every temperature. Anharmonicity, the long free paths of sound waves, any electrons' heat and a film's interfaces are left out.", "known_error": "It usually reads low, and it failed its check on changes. For about 35 chalcogenide glasses and films at room temperature, it gave a median of about 0.75 of the measured value, and 0.6 to 1.15 for eight in ten. Most bulk selenides read about 0.7, as did Ge₂Sb₂Te₅, the best-measured film, while one laboratory's films and two Te-rich glasses mostly read high. It followed the changes among bulk Ge–Ga–Se glasses, but among like tellurides it did worse than assuming none. Other temperatures are unchecked, and many such glasses soften or crystallise below 600 K.", "at_300_k_w_per_m_k": 0.197, "along_x_y_and_z_at_300_k_w_per_m_k": [0.201, 0.196, 0.196], "by_temperature_w_per_m_k": {"100 K": 0.176, "150 K": 0.188, "200 K": 0.193, "250 K": 0.196, "300 K": 0.197, "400 K": 0.199, "500 K": 0.2, "600 K": 0.2}}, "run_times": ["r²SCAN+rVV10 relaxation, perturbation theory and Allen–Feldman sums in our DFT code (100 atoms): 900 s on 16 vCPUs (AMD EPYC)."]}